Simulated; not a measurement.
{"series": "dissociative adsorption, as the face changes (reaction: N₂H₄(g) → N₂H₃* + H*; crystal: InN; cover of the other sites: none)", "what_changes": "the face", "about": "These values are gathered from the members' own records, and the series may have further members that aren't given here. A pair of members is compared in the methods that have both. The methods disagree on it if two put it in opposite orders, each by more than any stated margin, and it's otherwise too close to tell if one is within that margin. Signs are counted likewise. A percentage is null where the mean size is within the margin. Agreement between methods doesn't show that they're right.", "quantities": [{"quantity": "the barrier from the lowest earlier minimum on the surface to the saddle, in eV", "methods_and_checks": ["Plane-wave PAW DFT on slabs in the DFT code, with no zero-point terms. A learned potential proposed the structures, r²SCAN+rVV10 converged them, and any other method is a single point on those. This sort of step missed our check against measurements. Against 3 measured activation energies of hydrides' and HCl's sticking on Si(001) and Ge(001), with zero-point terms added and the lowest of our mechanisms for each, r²SCAN+rVV10 was off by 0.33 eV on average (98% of their mean size), and too low in each. On the same structures the error was 0.26 eV (77%) in HSE06-D3(BJ), 0.21 eV (62%) in rev-vdW-DF2, 0.19 eV (57%) in RPBE. An apparent activation energy of sticking is only a rough measure of the saddle's energy from the gas. RPBE has no dispersion term, so can put a state that dispersion binds, as it does a large adsorbed molecule, far too high. The methods' agreement is therefore also counted without it."], "members": [{"member": "(000-1)-2×2 with metal adatoms, at an adatom and the nearest rest atom (bare In and bare N)", "r²SCAN+rVV10": 0.28, "HSE06-D3(BJ)": 0.34, "rev-vdW-DF2": 0.21, "RPBE": 0.27}, {"member": "(0001)-2×2 with metal adatoms, at an adatom and the nearest rest atom (bare In and bare In)", "note": "Its own record lists a doubt. One of its states has partly filled levels, and so no true spin state. In its lowest product a bond of the surface's own has opened. In its lowest product a fragment is also bonded to a further atom of the surface, and other members may have missed such a form. The program warned of one of its states in HSE06-D3(BJ) and RPBE.", "r²SCAN+rVV10": 1.35, "HSE06-D3(BJ)": 1.46, "rev-vdW-DF2": 1.35, "RPBE": 1.37}, {"member": "(10-10), at two bonded surface atoms (bare In and bare N)", "r²SCAN+rVV10": 0.66, "HSE06-D3(BJ)": 0.64, "rev-vdW-DF2": 0.7, "RPBE": 0.64}, {"member": "(11-20), at two bonded surface atoms (bare In and bare N)", "note": "Its own record lists a doubt.", "r²SCAN+rVV10": 1.17, "HSE06-D3(BJ)": 1.16, "rev-vdW-DF2": 1.13, "RPBE": 0.86, "ωB97M-V": 1.15}], "agreement": {"margin": 0.03, "all methods but RPBE": {"on_each_member's_sign": {"agree": 4, "disagree": 0}, "on_each_pair's_order": {"agree": 6, "disagree": 0}}, "all methods": {"on_each_member's_sign": {"agree": 4, "disagree": 0}, "on_each_pair's_order": {"agree": 6, "disagree": 0}}, "HSE06-D3(BJ) against r²SCAN+rVV10": {"on_each_member's_sign": {"agree": 4, "disagree": 0}, "on_each_pair's_order": {"agree": 6, "disagree": 0}, "mean_difference": 0.035, "mean_absolute_difference_as_percent_of_the_mean_size": 5.8, "mean_absolute_difference_in_changes_between_members_as_percent_of_their_mean_size": 12.4}, "rev-vdW-DF2 against r²SCAN+rVV10": {"on_each_member's_sign": {"agree": 4, "disagree": 0}, "on_each_pair's_order": {"agree": 6, "disagree": 0}, "mean_difference": -0.0175, "mean_absolute_difference_as_percent_of_the_mean_size": 4.3, "mean_absolute_difference_in_changes_between_members_as_percent_of_their_mean_size": 9.9}, "RPBE against r²SCAN+rVV10": {"on_each_member's_sign": {"agree": 4, "disagree": 0}, "on_each_pair's_order": {"agree": 6, "disagree": 0}, "mean_difference": -0.08, "mean_absolute_difference_as_percent_of_the_mean_size": 10.4, "mean_absolute_difference_in_changes_between_members_as_percent_of_their_mean_size": 26.9}}}, {"quantity": "the largest rise on the whole way from the reactants to the products, any desorption included, in eV", "methods_and_checks": ["Plane-wave PAW DFT on slabs in the DFT code, with no zero-point terms. A learned potential proposed the structures, r²SCAN+rVV10 converged them, and any other method is a single point on those. This sort of step missed our check against measurements. Against 3 measured activation energies of hydrides' and HCl's sticking on Si(001) and Ge(001), with zero-point terms added and the lowest of our mechanisms for each, r²SCAN+rVV10 was off by 0.33 eV on average (98% of their mean size), and too low in each. On the same structures the error was 0.26 eV (77%) in HSE06-D3(BJ), 0.21 eV (62%) in rev-vdW-DF2, 0.19 eV (57%) in RPBE. An apparent activation energy of sticking is only a rough measure of the saddle's energy from the gas. RPBE has no dispersion term, so can put a state that dispersion binds, as it does a large adsorbed molecule, far too high. The methods' agreement is therefore also counted without it."], "members": [{"member": "(000-1)-2×2 with metal adatoms, at an adatom and the nearest rest atom (bare In and bare N)", "r²SCAN+rVV10": 0.28, "HSE06-D3(BJ)": 0.34, "rev-vdW-DF2": 0.21, "RPBE": 0.27}, {"member": "(0001)-2×2 with metal adatoms, at an adatom and the nearest rest atom (bare In and bare In)", "note": "Its own record lists a doubt. One of its states has partly filled levels, and so no true spin state. In its lowest product a bond of the surface's own has opened. In its lowest product a fragment is also bonded to a further atom of the surface, and other members may have missed such a form. The program warned of one of its states in HSE06-D3(BJ) and RPBE.", "r²SCAN+rVV10": 1.35, "HSE06-D3(BJ)": 1.46, "rev-vdW-DF2": 1.35, "RPBE": 1.37}, {"member": "(10-10), at two bonded surface atoms (bare In and bare N)", "r²SCAN+rVV10": 0.66, "HSE06-D3(BJ)": 0.64, "rev-vdW-DF2": 0.7, "RPBE": 0.64}, {"member": "(11-20), at two bonded surface atoms (bare In and bare N)", "note": "Its own record lists a doubt.", "r²SCAN+rVV10": 1.17, "HSE06-D3(BJ)": 1.16, "rev-vdW-DF2": 1.13, "RPBE": 0.86, "ωB97M-V": 1.15}], "agreement": {"margin": 0.03, "all methods but RPBE": {"on_each_member's_sign": {"agree": 4, "disagree": 0}, "on_each_pair's_order": {"agree": 6, "disagree": 0}}, "all methods": {"on_each_member's_sign": {"agree": 4, "disagree": 0}, "on_each_pair's_order": {"agree": 6, "disagree": 0}}, "HSE06-D3(BJ) against r²SCAN+rVV10": {"on_each_member's_sign": {"agree": 4, "disagree": 0}, "on_each_pair's_order": {"agree": 6, "disagree": 0}, "mean_difference": 0.035, "mean_absolute_difference_as_percent_of_the_mean_size": 5.8, "mean_absolute_difference_in_changes_between_members_as_percent_of_their_mean_size": 12.4}, "rev-vdW-DF2 against r²SCAN+rVV10": {"on_each_member's_sign": {"agree": 4, "disagree": 0}, "on_each_pair's_order": {"agree": 6, "disagree": 0}, "mean_difference": -0.0175, "mean_absolute_difference_as_percent_of_the_mean_size": 4.3, "mean_absolute_difference_in_changes_between_members_as_percent_of_their_mean_size": 9.9}, "RPBE against r²SCAN+rVV10": {"on_each_member's_sign": {"agree": 4, "disagree": 0}, "on_each_pair's_order": {"agree": 6, "disagree": 0}, "mean_difference": -0.08, "mean_absolute_difference_as_percent_of_the_mean_size": 10.4, "mean_absolute_difference_in_changes_between_members_as_percent_of_their_mean_size": 26.9}}}, {"quantity": "the saddle's energy from the gas, in eV", "methods_and_checks": ["Plane-wave PAW DFT on slabs in the DFT code, with no zero-point terms. A learned potential proposed the structures, r²SCAN+rVV10 converged them, and any other method is a single point on those. This sort of step missed our check against measurements. Against 3 measured activation energies of hydrides' and HCl's sticking on Si(001) and Ge(001), with zero-point terms added and the lowest of our mechanisms for each, r²SCAN+rVV10 was off by 0.33 eV on average (98% of their mean size), and too low in each. On the same structures the error was 0.26 eV (77%) in HSE06-D3(BJ), 0.21 eV (62%) in rev-vdW-DF2, 0.19 eV (57%) in RPBE. An apparent activation energy of sticking is only a rough measure of the saddle's energy from the gas. RPBE has no dispersion term, so can put a state that dispersion binds, as it does a large adsorbed molecule, far too high. The methods' agreement is therefore also counted without it."], "members": [{"member": "(000-1)-2×2 with metal adatoms, at an adatom and the nearest rest atom (bare In and bare N)", "r²SCAN+rVV10": -1.24, "HSE06-D3(BJ)": -1.2, "rev-vdW-DF2": -1.09, "RPBE": -0.47}, {"member": "(0001)-2×2 with metal adatoms, at an adatom and the nearest rest atom (bare In and bare In)", "note": "Its own record lists a doubt. One of its states has partly filled levels, and so no true spin state. In its lowest product a bond of the surface's own has opened. In its lowest product a fragment is also bonded to a further atom of the surface, and other members may have missed such a form. The program warned of one of its states in RPBE.", "r²SCAN+rVV10": -0.32, "HSE06-D3(BJ)": -0.2, "rev-vdW-DF2": -0.16, "RPBE": 0.5}, {"member": "(10-10), at two bonded surface atoms (bare In and bare N)", "r²SCAN+rVV10": -1.26, "HSE06-D3(BJ)": -1.18, "rev-vdW-DF2": -1.05, "RPBE": -0.39}, {"member": "(11-20), at two bonded surface atoms (bare In and bare N)", "note": "Its own record lists a doubt.", "r²SCAN+rVV10": -0.89, "HSE06-D3(BJ)": -0.83, "rev-vdW-DF2": -0.72, "RPBE": -0.2, "ωB97M-V": -0.87}], "agreement": {"margin": 0.03, "all methods but RPBE": {"on_each_member's_sign": {"agree": 4, "disagree": 0}, "on_each_pair's_order": {"agree": 5, "disagree": 0, "too_close_to_tell": 1}}, "all methods": {"on_each_member's_sign": {"agree": 3, "disagree": 1}, "on_each_pair's_order": {"agree": 5, "disagree": 0, "too_close_to_tell": 1}}, "HSE06-D3(BJ) against r²SCAN+rVV10": {"on_each_member's_sign": {"agree": 4, "disagree": 0}, "on_each_pair's_order": {"agree": 5, "disagree": 0, "too_close_to_tell": 1}, "mean_difference": 0.075, "mean_absolute_difference_as_percent_of_the_mean_size": 8.1, "mean_absolute_difference_in_changes_between_members_as_percent_of_their_mean_size": 8.2}, "rev-vdW-DF2 against r²SCAN+rVV10": {"on_each_member's_sign": {"agree": 4, "disagree": 0}, "on_each_pair's_order": {"agree": 5, "disagree": 0, "too_close_to_tell": 1}, "mean_difference": 0.172, "mean_absolute_difference_as_percent_of_the_mean_size": 18.6, "mean_absolute_difference_in_changes_between_members_as_percent_of_their_mean_size": 6.0}, "RPBE against r²SCAN+rVV10": {"on_each_member's_sign": {"agree": 3, "disagree": 1}, "on_each_pair's_order": {"agree": 5, "disagree": 0, "too_close_to_tell": 1}, "mean_difference": 0.787, "mean_absolute_difference_as_percent_of_the_mean_size": 84.9, "mean_absolute_difference_in_changes_between_members_as_percent_of_their_mean_size": 18.6}}}, {"quantity": "the adsorption energy, in eV", "methods_and_checks": ["Plane-wave PAW DFT on slabs in the DFT code, with no zero-point terms. A learned potential proposed the structures, r²SCAN+rVV10 converged them, and any other method is a single point on those. This sort of step missed our check against measurements. Against 3 measured activation energies of hydrides' and HCl's sticking on Si(001) and Ge(001), with zero-point terms added and the lowest of our mechanisms for each, r²SCAN+rVV10 was off by 0.33 eV on average (98% of their mean size), and too low in each. On the same structures the error was 0.26 eV (77%) in HSE06-D3(BJ), 0.21 eV (62%) in rev-vdW-DF2, 0.19 eV (57%) in RPBE. An apparent activation energy of sticking is only a rough measure of the saddle's energy from the gas. RPBE has no dispersion term, so can put a state that dispersion binds, as it does a large adsorbed molecule, far too high. The methods' agreement is therefore also counted without it."], "members": [{"member": "(000-1)-2×2 with metal adatoms, at an adatom and the nearest rest atom (bare In and bare N)", "r²SCAN+rVV10": -1.52, "HSE06-D3(BJ)": -1.55, "rev-vdW-DF2": -1.3, "RPBE": -0.74}, {"member": "(0001)-2×2 with metal adatoms, at an adatom and the nearest rest atom (bare In and bare In)", "note": "Its own record lists a doubt. In its adsorbed state a bond of the surface's own has already changed. One of its states has partly filled levels, and so no true spin state. In its lowest product a bond of the surface's own has opened. In its lowest product a fragment is also bonded to a further atom of the surface, and other members may have missed such a form. The program warned of one of its states in HSE06-D3(BJ).", "r²SCAN+rVV10": -1.67, "HSE06-D3(BJ)": -1.67, "rev-vdW-DF2": -1.51, "RPBE": -0.86}, {"member": "(10-10), at two bonded surface atoms (bare In and bare N)", "r²SCAN+rVV10": -1.92, "HSE06-D3(BJ)": -1.81, "rev-vdW-DF2": -1.74, "RPBE": -1.03}, {"member": "(11-20), at two bonded surface atoms (bare In and bare N)", "note": "Its own record lists a doubt.", "r²SCAN+rVV10": -2.06, "HSE06-D3(BJ)": -1.99, "rev-vdW-DF2": -1.85, "RPBE": -1.05, "ωB97M-V": -1.98}], "agreement": {"margin": 0.03, "all methods but RPBE": {"on_each_member's_sign": {"agree": 4, "disagree": 0}, "on_each_pair's_order": {"agree": 6, "disagree": 0}}, "all methods": {"on_each_member's_sign": {"agree": 4, "disagree": 0}, "on_each_pair's_order": {"agree": 5, "disagree": 0, "too_close_to_tell": 1}}, "HSE06-D3(BJ) against r²SCAN+rVV10": {"on_each_member's_sign": {"agree": 4, "disagree": 0}, "on_each_pair's_order": {"agree": 6, "disagree": 0}, "mean_difference": 0.0375, "mean_absolute_difference_as_percent_of_the_mean_size": 2.9, "mean_absolute_difference_in_changes_between_members_as_percent_of_their_mean_size": 26.2}, "rev-vdW-DF2 against r²SCAN+rVV10": {"on_each_member's_sign": {"agree": 4, "disagree": 0}, "on_each_pair's_order": {"agree": 6, "disagree": 0}, "mean_difference": 0.192, "mean_absolute_difference_as_percent_of_the_mean_size": 10.7, "mean_absolute_difference_in_changes_between_members_as_percent_of_their_mean_size": 11.2}, "RPBE against r²SCAN+rVV10": {"on_each_member's_sign": {"agree": 4, "disagree": 0}, "on_each_pair's_order": {"agree": 5, "disagree": 0, "too_close_to_tell": 1}, "mean_difference": 0.872, "mean_absolute_difference_as_percent_of_the_mean_size": 48.7, "mean_absolute_difference_in_changes_between_members_as_percent_of_their_mean_size": 41.2}}}, {"quantity": "the reaction energy, in eV", "methods_and_checks": ["Plane-wave PAW DFT on slabs in the DFT code, with no zero-point terms. A learned potential proposed the structures, r²SCAN+rVV10 converged them, and any other method is a single point on those. This sort of step missed our check against measurements. Against 3 measured activation energies of hydrides' and HCl's sticking on Si(001) and Ge(001), with zero-point terms added and the lowest of our mechanisms for each, r²SCAN+rVV10 was off by 0.33 eV on average (98% of their mean size), and too low in each. On the same structures the error was 0.26 eV (77%) in HSE06-D3(BJ), 0.21 eV (62%) in rev-vdW-DF2, 0.19 eV (57%) in RPBE. An apparent activation energy of sticking is only a rough measure of the saddle's energy from the gas. RPBE has no dispersion term, so can put a state that dispersion binds, as it does a large adsorbed molecule, far too high. The methods' agreement is therefore also counted without it."], "members": [{"member": "(000-1)-2×2 with metal adatoms, at an adatom and the nearest rest atom (bare In and bare N)", "r²SCAN+rVV10": -2.5, "HSE06-D3(BJ)": -2.62, "rev-vdW-DF2": -2.25, "RPBE": -1.87}, {"member": "(0001)-2×2 with metal adatoms, at an adatom and the nearest rest atom (bare In and bare In)", "note": "Its own record lists a doubt. One of its states has partly filled levels, and so no true spin state. In its lowest product a bond of the surface's own has opened. In its lowest product a fragment is also bonded to a further atom of the surface, and other members may have missed such a form. The program warned of one of its states in HSE06-D3(BJ).", "r²SCAN+rVV10": -1.53, "HSE06-D3(BJ)": -1.48, "rev-vdW-DF2": -1.35, "RPBE": -0.68}, {"member": "(10-10), at two bonded surface atoms (bare In and bare N)", "r²SCAN+rVV10": -2.84, "HSE06-D3(BJ)": -2.81, "rev-vdW-DF2": -2.54, "RPBE": -1.93}, {"member": "(11-20), at two bonded surface atoms (bare In and bare N)", "note": "Its own record lists a doubt.", "r²SCAN+rVV10": -2.19, "HSE06-D3(BJ)": -2.13, "rev-vdW-DF2": -1.96, "RPBE": -1.19}], "agreement": {"margin": 0.03, "all methods but RPBE": {"on_each_member's_sign": {"agree": 4, "disagree": 0}, "on_each_pair's_order": {"agree": 6, "disagree": 0}}, "all methods": {"on_each_member's_sign": {"agree": 4, "disagree": 0}, "on_each_pair's_order": {"agree": 6, "disagree": 0}}, "HSE06-D3(BJ) against r²SCAN+rVV10": {"on_each_member's_sign": {"agree": 4, "disagree": 0}, "on_each_pair's_order": {"agree": 6, "disagree": 0}, "mean_difference": 0.005, "mean_absolute_difference_as_percent_of_the_mean_size": 2.9, "mean_absolute_difference_in_changes_between_members_as_percent_of_their_mean_size": 13.2}, "rev-vdW-DF2 against r²SCAN+rVV10": {"on_each_member's_sign": {"agree": 4, "disagree": 0}, "on_each_pair's_order": {"agree": 6, "disagree": 0}, "mean_difference": 0.24, "mean_absolute_difference_as_percent_of_the_mean_size": 10.6, "mean_absolute_difference_in_changes_between_members_as_percent_of_their_mean_size": 9.0}, "RPBE against r²SCAN+rVV10": {"on_each_member's_sign": {"agree": 4, "disagree": 0}, "on_each_pair's_order": {"agree": 6, "disagree": 0}, "mean_difference": 0.847, "mean_absolute_difference_as_percent_of_the_mean_size": 37.4, "mean_absolute_difference_in_changes_between_members_as_percent_of_their_mean_size": 27.6}}}]}